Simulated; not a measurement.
{"formula": "FePd3Au2", "space_group": "Cmmm", "property": "electric field gradients and quadrupole couplings", "method": {"name": "r²SCAN", "program": "our DFT code", "known_error": "These runs use our DFT code's usual PAW data, as the ground state did."}, "notes": ["The gradients are for atoms at rest. Vzz is the tensor's principal value of largest size. A coupling is the size of eQVzz/h, for the isotope's tabulated quadrupole moment Q (Stone, IAEA, INDC(NDS)-0833, 2021). A site's number counts its element's sites in the structure's order.", "Spin–orbit coupling is left out, which can move the gradients at and beside Au. In our tests it moved some heavy elements' by next to nothing, and Bi's in Bi₂Se₃ by over half.", "The gradients are those of the magnetic state, whose order, uneven filling of the orbitals or slight distortion can give a site a gradient or an asymmetry that the structure's symmetry forbids. Where it makes a site's atoms differ, the largest is given. An NQR line leaves out the hyperfine field of that order, which would split it.", "The remaining notes are on the crystal's structure and ground state.", "r²SCAN can give a metal moments that are too large, or that the real one lacks, and can choose the wrong order."], "caution": "Some of these results are doubtful; see the notes after them.", "values": {"sites": {"Fe": {"Vzz_1e21_V_per_m2": -0.53, "asymmetry": 0.64}, "Pd1": {"Vzz_1e21_V_per_m2": -2.72, "asymmetry": 0.75, "isotope": "105Pd", "quadrupole_coupling_size_MHz": 43.4, "highest_NQR_line_MHz": 12.0}, "Pd2": {"Vzz_1e21_V_per_m2": -3.09, "asymmetry": 0.57, "isotope": "105Pd", "quadrupole_coupling_size_MHz": 49.3, "highest_NQR_line_MHz": 14.0}, "Au1": {"Vzz_1e21_V_per_m2": 2.49, "asymmetry": 0.76, "Vzz_axis": "along a", "isotope": "197Au", "quadrupole_coupling_size_MHz": 32.9, "highest_NQR_line_MHz": 18.0}, "Au2": {"Vzz_1e21_V_per_m2": -4.99, "asymmetry": 0.6, "Vzz_axis": "along a", "isotope": "197Au", "quadrupole_coupling_size_MHz": 66.0, "highest_NQR_line_MHz": 34.9}, "Au3": {"Vzz_1e21_V_per_m2": -2.78, "asymmetry": 0.17, "Vzz_axis": "along b", "isotope": "197Au", "quadrupole_coupling_size_MHz": 36.7, "highest_NQR_line_MHz": 18.4}}}, "structure": {"cell": {"a": 4.104, "b": 12.333, "c": 7.342}, "sites": [["Fe", "4i", 0, 0.16, 0], ["Pd", "4k", 0, 0, 0.2423], ["Pd", "8n", 0, 0.3272, 0.2245], ["Au", "2b", 0.5, 0, 0], ["Au", "2c", 0.5, 0, 0.5], ["Au", "4j", 0, 0.1682, 0.5]], "relaxed_in": "r²SCAN", "starting_structure": "a guess, made by putting other elements into another crystal's structure, and relaxing or resizing it with learned potentials"}, "ground_state": {"method": "r²SCAN", "program": "our DFT code", "energy_above_hull_meV_per_atom": 0, "magnetic_order": "ferromagnetic"}, "notes_on_the_results": {"notes": ["At Au1, a coarser mesh of k-points changes the gradient by 7%.", "By Löwdin's projections in our DFT code, Au1's d orbitals hold 9.68 electrons, and dxy + dx²−y² − (dxz + dyz)/2 − dz² is +0.01, with z along the axis of Vzz; Au2's d orbitals hold 9.76 electrons, and dxy + dx²−y² − (dxz + dyz)/2 − dz² is +0.02, with z along the axis of Vzz; Au3's d orbitals hold 9.75 electrons, and dxy + dx²−y² − (dxz + dyz)/2 − dz² is 0.00, with z along the axis of Vzz. These counts move charge from anions to cations, so they compare only between sites with like neighbours, and to about 0.03 electron. A positive imbalance makes Vzz more positive, but uneven p orbitals, which aren't counted, often outweigh it.", "The gradient at Pd1 and Pd2 is what is left of large parts that cancel. In our repeats of gradients over 0.3 × 10²¹ V/m² that passed our other checks, our DFT code's and VASP's sizes differed by over a quarter at 3 of 36 sites of Pd.", "The gradient at Au1, Au2 and Au3 is less sure than the known error says. Those of linear gold(I) were 11 to 38% too small, and those of square-planar gold(III) up to 1.9 mm/s off, most of all where the measured one is near zero.", "At Fe, Pd1 and Pd2, a coarser mesh of k-points may change the gradient by up to a quarter, or by 0.04 × 10²¹ V/m² where it is small."]}, "run_times": {"this_property": ["Our DFT code, r²SCAN single point with electric field gradients (12 atoms, 1,120 k-points, spin-polarised): 76 s on 16 vCPUs (Intel Xeon).", "Our DFT code, r²SCAN single point with electric field gradients on a coarser k-mesh as a check (12 atoms, 480 k-points, spin-polarised): 34 s on 16 vCPUs (Intel Xeon).", "Our DFT code, r²SCAN single point (12 atoms, 576 k-points, spin-polarised): 62 s on 16 vCPUs (AMD EPYC).", "Together these used 46 vCPU-minutes."]}}